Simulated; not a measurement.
{"formula": "KYb(CO3)2", "space_group": "C2/c", "property": "Bader charges", "method": {"name": "r²SCAN, with Bader's analysis of the density", "program": "our DFT code", "known_error": "In our tests on over 100 crystals, our DFT code's and VASP's mean charges of an element differed by 0.01 e in the median, and by about 0.3 e at most, in perchlorates, where our DFT code's match a calculation with all the electrons."}, "notes": ["A Bader charge is not an oxidation state: in a salt it's usually smaller, and in an alloy it also counts how the atoms share the space.", "Our own script averages the atoms' charges, and gives any maximum of the density on a bond between two like atoms of a non-metal or metalloid to those atoms.", "The values leave out spin–orbit coupling.", "The remaining notes are on the crystal's structure and ground state.", "r²SCAN binds trivalent Yb too weakly, by about 0.6 eV for each Yb atom beyond its usual error, and divalent YbCl₂ by 0.4, in our tests against measurement. It also puts Yb's filled 4f levels too high, which narrows the gap of a compound of divalent Yb or closes it.", "Beside the open 4f shell of trivalent Ce, Eu or Yb, the gap in r²SCAN usually opens at the 4f levels, and was 4 to 8 times too narrow in our tests on five oxides.", "r²SCAN can choose the wrong magnetic order, or give one to a crystal that really has none."], "caution": "The crystal's structure or ground state is in some doubt; see the notes after the results.", "structure": {"cell": {"a": 8.372, "b": 9.444, "c": 6.835, "beta": 110.31}, "sites": [["K", "4e", 0, 0.1235, 0.25], ["Yb", "4e", 0, 0.5926, 0.25], ["C", "8f", 0.232, 0.3763, 0.2538], ["O", "8f", 0.0836, 0.3836, 0.104], ["O", "8f", 0.1727, 0.2302, 0.727], ["O", "8f", 0.2309, 0.0196, 0.6184]], "relaxed_in": "r²SCAN", "starting_structure": "a calculated one from the Materials Project"}, "values": {"mean_charges_e": {"K": 0.89, "Yb": 2.26, "C": 2.37, "O": -1.32}, "mean_basin_volumes_Å3": {"K": 18.8, "Yb": 12.0, "C": 3.1, "O": 15.0}}, "ground_state": {"method": "r²SCAN", "program": "our DFT code", "energy_above_hull_meV_per_atom": 0, "magnetic_order": "ferromagnetic", "kind_of_order_is_decided_in_this_method": false}, "notes_on_the_results": {"notes": ["The remaining notes are on the crystal's structure and ground state.", "The magnetic order is undecided, since the lowest states are too close to rank with confidence."]}, "run_times": {"this_property": ["Our DFT code, r²SCAN single point with Bader charges (20 atoms, 200 k-points, spin-polarised): 68 s on 16 vCPUs (AMD EPYC)."]}}